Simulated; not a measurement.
{"formula": "Sc6TaO12", "space_group": "R-3", "property": "band gap", "method": {"name": "HSE06, without phonons or spin–orbit coupling", "program": "dft", "known_error": "In our tests HSE06 and r²SCAN disagreed on which magnets are half-metals, as on Co₂MnSi and Co₂FeSi, and we have no test of one spin's gap against measurement."}, "notes": ["HSE06 exaggerates a metal's splitting of the spins, and can make a half-metal of one that really has no such gap, or no moments.", "The calculation keeps the crystal's symmetry, so it could miss a gap that needs orbitals or charges to order, or atoms to pair.", "The remaining notes are on the crystal's structure and ground state.", "Without a U, r²SCAN can turn an insulating oxide or halide with moments into a metal.", "r²SCAN can give a metal moments that are too large, or that the real one lacks, and can choose the wrong order."], "caution": "The crystal's structure or ground state is in some doubt; see the notes after the results.", "structure": {"cell": {"a": 9.285, "c": 8.728}, "sites": [["Sc", "18f", 0.035, 0.2513, 0.642], ["Ta", "3a", 0, 0, 0], ["O", "18f", 0.0257, 0.1928, 0.8801], ["O", "18f", 0.0258, 0.2146, 0.394]], "relaxed_in": "r²SCAN", "starting_structure": "a calculated one from the Alexandria database"}, "values": {"band_gap_eV": 0.0, "gap_of_one_spin_eV": 6.02}, "ground_state": {"method": "r²SCAN", "program": "dft", "energy_above_hull_meV_per_atom": 67, "band_gap_eV": 0.0, "band_gap_with_spin_orbit_eV": 0.0, "magnetic_order": "ferromagnetic", "kind_of_order_is_decided_in_this_method": false}, "notes_on_the_results": {"notes": ["It is a half-metal in HSE06: the majority spin has a gap of 6.02 eV, with the Fermi level about 0.3 eV above the gap's lower edge.", "In r²SCAN it isn't a half-metal.", "The remaining notes are on the crystal's structure and ground state.", "The magnetic order is undecided, since no order with opposed spins was tried.", "The ground state's Fermi level lies about 0.2 eV below a gap of about 4.5 eV, with 1 hole between them for every 19 atoms."]}, "run_times": {"this_property": ["HSE06 single point with band energies (19 atoms, 81 k-points, bands at 8 k-points, spin-polarised): 57 min on 16 vCPUs (AMD EPYC).", "PBEsol+U single point (19 atoms, 3×3×3 k-mesh, spin-polarised): 5 s on 4 vCPUs (AMD EPYC).", "HSE06 single point (19 atoms, 81 k-points, spin-polarised): 64 min on 16 vCPUs (AMD EPYC).", "Together these used 32 vCPU-hours."]}}